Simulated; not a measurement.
{"stack_from_the_bottom_up": "Ru(0001) | 4 atomic planes of TiN(001) | Ru(0001)", "subject": "The electrical resistance and the adhesion of a thin crystalline layer between two conductors, as at the floor of a via in a chip's wiring.", "series": ["Conductors on both sides of 4 atomic planes of TiN(001) (what changes is the conductor, and with it the match of the lattices)", "Films of TiN(001) between two crystals of Ru(0001) (what changes is the film's thickness)", "Liners between two crystals of Ru(0001) (what changes is the liner, which is one sheet, a film of about 1 nm, or a few such films)"], "method": {"structure": "Plane-wave PAW r²SCAN in our DFT code, at 0 K, with a smooth cutoff centred on 510 eV and no spin–orbit coupling. The slab has 248 atoms and 100 Å², with vacuum beyond it and a dipole correction. Its crystals share one plane lattice, at which each bulk was relaxed along the normal. Each lead's outer planes keep that bulk's spacing, and the upper ones move as one block. The rest was relaxed with 8 k-points in the plane and 0.2 eV of Gaussian smearing, without spin.", "search": "The learned potentials PET-MAD-XS and PET-MAD proposed forms, in 765 relaxations and short anneals. Those varied each crystal's translation and twin, and the number of each lead's atoms at its face (by whole formula units), which come from or go to its bulk. 2 of 2 independent searches ended within 0.01 J/m² of PET-MAD's lowest. r²SCAN relaxed 6 forms, and the lowest that kept both leads' crystals whole is given, whose start PET-MAD had put 0.09 J/m² over its own. The faces, their terminations and orientation, and the repeat were chosen, and not searched. The interfaces were kept sharp, so mixing and reaction weren't tried.", "resistance": "Landauer transmission at zero bias between two semi-infinite perfect crystals, from plane-wave PAW DFT in our DFT code, in r²SCAN, PBEsol and LAK (the meta-GGA of Lebeda, Aschebrock and Kümmel), all on one structure. The junction's potential comes from a slab of 424 atoms, with about 15 Å or more of each crystal, k-points that span 38 Å or more, a Gaussian smearing of 0.1 eV and no search for lower electronic states. Each crystal's potential comes from a bulk run of its own. The plane waves fade out smoothly around 510 eV in r²SCAN, 480 eV in PBEsol and 570 eV in LAK. The conductance per area, G, is averaged over the electrons' energies at 300 K, with the atoms at rest, and is summed over 52 inequivalent k-points in r²SCAN, on a fixed mesh of 10×10. With G₁ and G₂ the perfect crystals' ballistic conductances, the specific resistance is 1/G − (1/G₁ + 1/G₂)/2, a formula that takes the arriving electrons' directions to be randomised. 1 fΩ m² is 10⁻¹⁵ Ω m².", "adhesion": "The work of adhesion parts two materials. A bare lead is left with a perfect, pure face, for which any atoms come from or go to its bulk, and a film stays on its other side. The stack has the same layers from both ends, so only its upper side was parted. Each half keeps the stack's plane lattice, and was shaken and relaxed by r²SCAN, with no search for reconstructions. The energies are single points with 18 k-points and 0.15 eV of smearing, extrapolated to none, each with a search for lower electronic states, which tries other magnetic orders in r²SCAN only. PBEsol and RPBE use r²SCAN's structures, scaled evenly to their own mean volume of the two leads."}, "checks_and_errors": {"resistance": "This method missed its lab check. On sharp joins of 27 pairs of elemental metals, the main method differed from the resistances measured in cold, mostly sputtered multilayers by a factor of 1.8 on average, with 16 too high, and several off by over threefold. A magnet counted by a quarter of the sum of its two spins' resistances. Without the 4 pairs that mix most in those samples the mean factor was 1.6. Where two pairs' measurements differ by over 75%, it ordered them rightly 83% of the time. Through a layer of h-BN it was many orders of magnitude under the one measurement, whose transferred sheet may not have been in clean contact. We found no usable measurement for a conducting liner, a residue or a compound's join. As a second code, SIESTA with TBtrans repeated 88 of our smaller junctions in PBEsol, on the same structures and by the same formula. Of those, 53 had a liner or residue, and 81 were drawn at random. It gave no result on 2 more. It hadn't finished 2 more. Our DFT code's whole resistance differed from SIESTA's by a median 1.9%, and by at most 17%.", "adhesion": "Works of adhesion missed our lab check, on 12 similar pairs, nearly all with Cu. Clean cells at 0 K differed from the measurements, most of which were made hot, by 99% of their size on average (10 too high).", "our_tests_of_these_stacks": "In 12 stacks, longer leads with refined k-points moved the resistance by under 4%, but by 9% through graphene. In eight, denser k-points moved the work by under 1%. Relaxing 4 Å more of each lead moved the work by up to 3%, and the resistance by up to 4% in six joins and by 5, 9 and 21% through three crystalline films. In 11 such stacks drawn at random, a search of twice the effort from another seed found a form over 0.01 J/m² lower once, by 0.08 J/m². The match matters more: Mo(001) | TiN(001) | Mo(001) had about three times the resistance and twice the adhesion with Mo[100] along TiN[110], atom for atom, as with their cube axes aligned, at 8:9 cells.", "limits": "The film has no vacancies or grain boundaries, and its atoms are at rest, so it lacks a real film's own resistivity, and its resistance needn't rise with its thickness. A real liner is often amorphous, off its formula or oxidised. A small repeat has no widely spaced misfit dislocations, and fixes the crystals' orientation and strain."}, "layers_in_r²SCAN": {"lower Ru": {"crystal": "hcp", "surface_cells": 16, "principal_strains_in_the_plane_percent": [0.1, -1.0], "strain_along_the_normal_percent": 0.3}, "TiN": {"crystal": "rock salt", "surface_cells": 11, "principal_strains_in_the_plane_percent": [2.1, -0.1], "height_from_its_lowest_atom_to_its_highest_A": 6.52, "mean_and_largest_distance_of_an_atom_from_its_crystal's_site_A": [0.05, 0.13], "least_angle_between_its_closest_rows_of_metal_atoms_and_those_of_the_crystal_below_deg": 4}, "upper Ru": {"crystal": "hcp", "surface_cells": 16, "principal_strains_in_the_plane_percent": [0.1, -1.0], "strain_along_the_normal_percent": 0.3, "least_angle_between_its_closest_rows_of_metal_atoms_and_those_of_the_crystal_below_deg": 4}, "atoms_added_to_the_lower_and_the_upper_lead's_perfect_face": [0, 0]}, "resistance": {"by_method": {"r²SCAN": {"specific_resistance_fOhm_m2": 1.75, "conductance_per_fOhm_m2": 0.4263, "perfect_crystal's_ballistic_conductance_per_fOhm_m2": 1.69, "percent_of_channels_reflected": 74.8, "change_in_the_resistance_on_every_other_k_point_percent": 1.5}, "PBEsol": {"specific_resistance_fOhm_m2": 1.67, "conductance_per_fOhm_m2": 0.4407, "perfect_crystal's_ballistic_conductance_per_fOhm_m2": 1.68, "percent_of_channels_reflected": 73.8, "change_in_the_resistance_on_every_other_k_point_percent": 1.4}, "LAK": {"specific_resistance_fOhm_m2": 1.83, "conductance_per_fOhm_m2": 0.4136, "perfect_crystal's_ballistic_conductance_per_fOhm_m2": 1.7, "percent_of_channels_reflected": 75.6, "change_in_the_resistance_on_every_other_k_point_percent": 1.5}}, "range_across_methods_as_percent_of_their_mean": 8.8, "what_it_adds_to_a_via_of_10_by_10_nm_in_r²SCAN_ohm": 17.5}, "adhesion": {"TiN | upper Ru": {"work_of_adhesion_J_m2": {"r²SCAN": 2.06, "PBEsol": 2.27, "RPBE": 1.39}, "work_functions_of_the_parted_faces_in_r²SCAN_eV": {"lower half": 2.8, "upper half": 4.97}}}, "with_copper_for_comparison": {"Cu(111) | 4 atomic planes of TiN(001) | Cu(111)": {"specific_resistance_fOhm_m2": {"r²SCAN": 2.28, "PBEsol": 2.24, "LAK": 2.31}, "work_of_adhesion_J_m2": {"r²SCAN": 1.35, "PBEsol": 1.46, "RPBE": 0.74}}}, "bonds_and_charges_in_r²SCAN": {"lower Ru | TiN": {"spacing_of_the_two_first_layers_A": 2.25, "their_ranges_of_heights_A": [0.43, 0.16], "pairs_of_the_two_materials": {"Ru-N": {"shortest_A": 2.17, "within_2.59_A": {"per_nm2": 10.0, "mean_A": 2.27}}, "Ru-Ti": {"shortest_A": 2.43, "within_3.48_A": {"per_nm2": 43.8, "mean_A": 2.95}}}, "atoms_at_the_interface": {"lower Ru": {"Ru": {"atoms": 16, "mean_bader_charge_e": -0.1}}, "TiN": {"Ti": {"atoms": 11, "mean_bader_charge_e": 1.78}, "N": {"atoms": 11, "mean_bader_charge_e": -1.68}}}}, "TiN | upper Ru": {"spacing_of_the_two_first_layers_A": 2.24, "their_ranges_of_heights_A": [0.14, 0.43], "pairs_of_the_two_materials": {"N-Ru": {"shortest_A": 2.17, "within_2.59_A": {"per_nm2": 11.0, "mean_A": 2.3}}, "Ti-Ru": {"shortest_A": 2.43, "within_3.48_A": {"per_nm2": 42.8, "mean_A": 2.93}}}, "atoms_at_the_interface": {"TiN": {"Ti": {"atoms": 11, "mean_bader_charge_e": 1.78}, "N": {"atoms": 11, "mean_bader_charge_e": -1.68}}, "upper Ru": {"Ru": {"atoms": 16, "mean_bader_charge_e": -0.1}}}}, "the leads' deeper relaxed planes": {"lower Ru": {"Ru": {"atoms": 32, "mean_bader_charge_e": 0.01}}, "upper Ru": {"Ru": {"atoms": 32, "mean_bader_charge_e": 0.01}}}, "net_bader_charge_e_per_nm2": {"lower Ru": -1.2, "TiN": 2.5, "upper Ru": -1.2}}, "structure": {"about": "The relaxed slab. Its first 32 atoms and its next 32 are perfect crystal, which the lower and the upper lead continue.", "cell_A": [[9.6549, 0.0, 0.0], [2.9465, 10.3986, 0.0], [0.0, 0.0, 41.0]], "atoms_A": [["Ru", -0.001, 0.002, 8.636], ["Ru", 2.597, 0.652, 8.636], ["Ru", 5.195, 1.302, 8.636], ["Ru", 7.793, 1.952, 8.636], ["Ru", 0.736, 2.601, 8.636], ["Ru", 3.334, 3.251, 8.636], ["Ru", 5.931, 3.901, 8.636], ["Ru", 8.529, 4.551, 8.636], ["Ru", 1.472, 5.201, 8.636], ["Ru", 4.07, 5.851, 8.636], ["Ru", 6.668, 6.501, 8.636], ["Ru", 9.266, 7.151, 8.636], ["Ru", 2.209, 7.801, 8.636], ["Ru", 4.807, 8.451, 8.636], ["Ru", 7.405, 9.101, 8.636], ["Ru", 10.002, 9.75, 8.636], ["Ru", 11.491, 9.314, 6.5], ["Ru", 4.434, 9.964, 6.5], ["Ru", 4.085, 0.215, 6.5], ["Ru", 6.683, 0.865, 6.5], ["Ru", 9.281, 1.515, 6.5], ["Ru", 2.224, 2.165, 6.5], ["Ru", 4.822, 2.815, 6.5], ["Ru", 7.42, 3.464, 6.5], ["Ru", 10.018, 4.114, 6.5], ["Ru", 2.961, 4.764, 6.5], ["Ru", 5.558, 5.414, 6.5], ["Ru", 8.156, 6.064, 6.5], ["Ru", 10.754, 6.714, 6.5], ["Ru", 3.697, 7.364, 6.5], ["Ru", 6.295, 8.014, 6.5], ["Ru", 8.893, 8.664, 6.5], ["Ru", 4.54, 3.506, 32.283], ["Ru", 1.942, 2.856, 32.283], ["Ru", 8.999, 2.206, 32.283], ["Ru", 6.401, 1.557, 32.283], ["Ru", 3.803, 0.907, 32.283], ["Ru", 1.206, 0.257, 32.283], ["Ru", 11.209, 10.005, 32.283], ["Ru", 8.611, 9.356, 32.283], ["Ru", 6.013, 8.706, 32.283], ["Ru", 3.415, 8.056, 32.283], ["Ru", 10.472, 7.406, 32.283], ["Ru", 7.875, 6.756, 32.283], ["Ru", 5.277, 6.106, 32.283], ["Ru", 2.679, 5.456, 32.283], ["Ru", 9.736, 4.806, 32.283], ["Ru", 7.138, 4.156, 32.283], ["Ru", 3.431, 2.42, 34.419], ["Ru", 0.833, 1.77, 34.419], ["Ru", 7.89, 1.12, 34.419], ["Ru", 5.292, 0.47, 34.419], ["Ru", 5.64, 10.219, 34.419], ["Ru", 3.042, 9.569, 34.419], ["Ru", 10.1, 8.919, 34.419], ["Ru", 7.502, 8.269, 34.419], ["Ru", 4.904, 7.619, 34.419], ["Ru", 2.306, 6.969, 34.419], ["Ru", 9.363, 6.319, 34.419], ["Ru", 6.765, 5.669, 34.419], ["Ru", 4.167, 5.019, 34.419], ["Ru", 1.569, 4.369, 34.419], ["Ru", 8.626, 3.719, 34.419], ["Ru", 6.028, 3.07, 34.419], ["Ru", 11.435, 9.375, 15.21], ["Ru", 4.403, 10.074, 15.165], ["Ru", 4.071, 0.305, 14.988], ["Ru", 6.684, 0.889, 14.841], ["Ru", 9.294, 1.531, 14.779], ["Ru", 2.213, 2.158, 14.788], ["Ru", 4.806, 2.759, 14.876], ["Ru", 7.397, 3.325, 15.047], ["Ru", 10.029, 3.991, 15.15], ["Ru", 3.025, 4.708, 15.191], ["Ru", 5.685, 5.381, 15.193], ["Ru", 8.293, 6.064, 15.16], ["Ru", 10.792, 6.785, 15.034], ["Ru", 3.641, 7.429, 15.02], ["Ru", 6.174, 8.072, 15.15], ["Ru", 8.799, 8.717, 15.201], ["Ru", 2.944, 10.362, 12.861], ["Ru", 2.6, 0.616, 12.839], ["Ru", 5.203, 1.288, 12.804], ["Ru", 7.8, 1.959, 12.788], ["Ru", 0.74, 2.634, 12.79], ["Ru", 3.338, 3.282, 12.84], ["Ru", 5.933, 3.92, 12.931], ["Ru", 8.525, 4.549, 12.965], ["Ru", 1.478, 5.201, 12.949], ["Ru", 4.096, 5.848, 12.97], ["Ru", 6.694, 6.5, 13.024], ["Ru", 9.268, 7.148, 12.993], ["Ru", 11.847, 7.808, 12.931], ["Ru", 4.779, 8.449, 12.962], ["Ru", 7.37, 9.084, 12.979], ["Ru", 9.981, 9.714, 12.913], ["Ru", 11.478, 9.299, 10.771], ["Ru", 4.43, 9.946, 10.761], ["Ru", 4.084, 0.193, 10.751], ["Ru", 6.686, 0.846, 10.735], ["Ru", 9.288, 1.503, 10.732], ["Ru", 2.233, 2.162, 10.739], ["Ru", 4.828, 2.829, 10.747], ["Ru", 7.416, 3.491, 10.76], ["Ru", 10.009, 4.146, 10.766], ["Ru", 2.959, 4.79, 10.777], ["Ru", 5.562, 5.43, 10.786], ["Ru", 8.152, 6.07, 10.79], ["Ru", 10.748, 6.715, 10.779], ["Ru", 3.697, 7.359, 10.776], ["Ru", 6.291, 8.003, 10.785], ["Ru", 8.876, 8.647, 10.785], ["Ti", 11.047, 5.227, 17.306], ["Ti", 4.276, 6.137, 17.314], ["Ti", 7.214, 7.057, 17.327], ["Ti", 10.163, 7.993, 17.343], ["Ti", 3.397, 8.901, 17.33], ["Ti", 6.245, 9.865, 17.304], ["Ti", 6.145, 0.418, 17.254], ["Ti", 9.047, 1.359, 17.194], ["Ti", 2.418, 2.401, 17.22], ["Ti", 5.333, 3.337, 17.272], ["Ti", 8.203, 4.276, 17.306], ["N", 3.301, 4.28, 17.3], ["N", 6.18, 5.212, 17.329], ["N", 9.088, 6.133, 17.324], ["N", 2.389, 7.066, 17.353], ["N", 5.354, 8.004, 17.328], ["N", 8.26, 8.931, 17.325], ["N", 11.136, 9.861, 17.303], ["N", 1.407, 0.391, 17.268], ["N", 4.289, 1.372, 17.256], ["N", 7.187, 2.391, 17.262], ["N", 10.081, 3.347, 17.273], ["Ti", 3.332, 4.241, 19.404], ["Ti", 6.212, 5.19, 19.428], ["Ti", 9.119, 6.13, 19.445], ["Ti", 2.392, 7.062, 19.449], ["Ti", 5.323, 8.003, 19.444], ["Ti", 8.225, 8.953, 19.419], ["Ti", 11.102, 9.904, 19.397], ["Ti", 1.374, 0.462, 19.365], ["Ti", 4.281, 1.404, 19.382], ["Ti", 7.21, 2.344, 19.385], ["Ti", 10.114, 3.28, 19.376], ["N", 5.263, 3.289, 19.374], ["N", 8.165, 4.238, 19.401], ["N", 11.061, 5.183, 19.418], ["N", 4.312, 6.127, 19.42], ["N", 7.221, 7.069, 19.422], ["N", 10.124, 8.011, 19.429], ["N", 3.373, 8.955, 19.419], ["N", 6.271, 9.905, 19.396], ["N", 6.226, 0.457, 19.367], ["N", 9.126, 1.401, 19.349], ["N", 2.364, 2.341, 19.351], ["Ti", 5.303, 3.278, 21.487], ["Ti", 8.193, 4.231, 21.511], ["Ti", 11.06, 5.185, 21.55], ["Ti", 4.296, 6.13, 21.54], ["Ti", 7.22, 7.07, 21.534], ["Ti", 10.138, 8.007, 21.544], ["Ti", 3.369, 8.964, 21.527], ["Ti", 6.241, 9.915, 21.504], ["Ti", 6.189, 0.462, 21.478], ["Ti", 9.113, 1.397, 21.476], ["Ti", 2.389, 2.332, 21.472], ["N", 7.201, 2.34, 21.494], ["N", 10.106, 3.284, 21.496], ["N", 3.348, 4.231, 21.513], ["N", 6.249, 5.182, 21.54], ["N", 9.149, 6.128, 21.565], ["N", 2.388, 7.068, 21.573], ["N", 5.286, 8.013, 21.557], ["N", 8.187, 8.963, 21.528], ["N", 11.086, 9.912, 21.511], ["N", 1.387, 0.456, 21.498], ["N", 4.294, 1.398, 21.497], ["Ti", 7.228, 2.331, 23.575], ["Ti", 10.133, 3.237, 23.588], ["Ti", 3.337, 4.186, 23.602], ["Ti", 6.18, 5.14, 23.647], ["Ti", 9.066, 6.081, 23.709], ["Ti", 2.422, 7.113, 23.715], ["Ti", 5.362, 8.063, 23.664], ["Ti", 8.234, 9.0, 23.621], ["Ti", 11.078, 9.956, 23.613], ["Ti", 1.35, 0.476, 23.61], ["Ti", 4.28, 1.39, 23.597], ["N", 9.102, 1.4, 23.58], ["N", 2.423, 2.336, 23.595], ["N", 5.337, 3.264, 23.59], ["N", 8.218, 4.192, 23.609], ["N", 11.091, 5.125, 23.639], ["N", 4.316, 6.079, 23.663], ["N", 7.211, 7.1, 23.658], ["N", 10.107, 8.076, 23.655], ["N", 3.329, 9.008, 23.629], ["N", 6.205, 9.943, 23.599], ["N", 6.159, 0.466, 23.59], ["Ru", 3.315, 2.478, 25.787], ["Ru", 0.794, 1.837, 25.909], ["Ru", 7.952, 1.179, 25.86], ["Ru", 5.437, 0.454, 25.745], ["Ru", 5.757, 10.18, 25.725], ["Ru", 3.095, 9.499, 25.736], ["Ru", 10.102, 8.781, 25.785], ["Ru", 7.482, 8.149, 25.927], ["Ru", 4.889, 7.587, 26.075], ["Ru", 2.298, 6.968, 26.141], ["Ru", 9.373, 6.335, 26.134], ["Ru", 6.763, 5.713, 26.046], ["Ru", 4.152, 5.128, 25.875], ["Ru", 1.535, 4.471, 25.731], ["Ru", 8.563, 3.779, 25.71], ["Ru", 5.927, 3.12, 25.73], ["Ru", 4.506, 3.494, 27.931], ["Ru", 1.917, 2.857, 27.966], ["Ru", 8.987, 2.212, 27.98], ["Ru", 6.41, 1.553, 27.91], ["Ru", 3.832, 0.908, 27.903], ["Ru", 1.227, 0.254, 27.962], ["Ru", 11.211, 10.004, 27.97], ["Ru", 8.609, 9.358, 27.959], ["Ru", 6.017, 8.73, 28.013], ["Ru", 3.418, 8.088, 28.098], ["Ru", 10.475, 7.434, 28.134], ["Ru", 7.883, 6.757, 28.132], ["Ru", 5.283, 6.087, 28.104], ["Ru", 2.683, 5.417, 28.072], ["Ru", 9.732, 4.767, 28.049], ["Ru", 7.11, 4.126, 27.983], ["Ru", 3.429, 2.411, 30.134], ["Ru", 0.832, 1.767, 30.144], ["Ru", 7.883, 1.123, 30.137], ["Ru", 5.289, 0.479, 30.129], ["Ru", 5.644, 10.238, 30.135], ["Ru", 3.039, 9.597, 30.146], ["Ru", 10.092, 8.95, 30.156], ["Ru", 7.5, 8.293, 30.163], ["Ru", 4.911, 7.629, 30.175], ["Ru", 2.315, 6.962, 30.182], ["Ru", 9.37, 6.305, 30.188], ["Ru", 6.766, 5.649, 30.18], ["Ru", 4.165, 4.998, 30.164], ["Ru", 1.565, 4.352, 30.156], ["Ru", 8.611, 3.705, 30.143], ["Ru", 6.014, 3.055, 30.133]]}, "run_times": ["r²SCAN relaxation of a bulk crystal, in our DFT code, 2 runs (2 atoms): 6 to 8 s each on 8 vCPUs (AMD EPYC).", "r²SCAN relaxation of the bulk crystals on their common plane lattice, in our DFT code (2 atoms): 112 s on 8 vCPUs (AMD EPYC).", "search for the stack's forms with the learned potentials PET-MAD-XS and PET-MAD, 2 runs (243 atoms): 2,719 to 3,639 s each on 16 vCPUs (AMD EPYC).", "r²SCAN relaxation of the stack, in our DFT code, 6 runs (242 to 248 atoms): 61 to 71 s each on one H200.", "r²SCAN single point of a strained bulk crystal, in our DFT code (2 atoms): 59 s on 8 vCPUs (AMD EPYC).", "r²SCAN single point, in our DFT code, 3 runs (80 to 248 atoms): 51 to 170 s each on one H200.", "r²SCAN relaxation of one of the parted halves, in our DFT code, 2 runs (80 to 168 atoms): 11 to 24 s each on one H200.", "PBEsol relaxation of a bulk crystal, in our DFT code (2 atoms): 10 s on 8 vCPUs (AMD EPYC).", "PBEsol single point, in our DFT code, 3 runs (80 to 248 atoms): 40 to 88 s each on one H200.", "RPBE relaxation of a bulk crystal, in our DFT code (2 atoms): 10 s on 8 vCPUs (AMD EPYC).", "RPBE single point, in our DFT code, 3 runs (80 to 248 atoms): 27 to 96 s each on one H200.", "r²SCAN transmission in our DFT code (424 atoms): 281 s on one H200.", "PBEsol transmission in our DFT code (424 atoms): 247 s on one H200.", "LAK transmission in our DFT code (424 atoms): 317 s on one H200."]}